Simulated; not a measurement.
{"formula": "Ba3SrCa2Te6", "space_group": "C2/m", "property": "Seebeck coefficient against doping and temperature", "of": {"carriers": "electrons"}, "method": {"name": "Boltzmann equation at a constant relaxation time, on HSE06's bands with spin–orbit coupling, as our own script fitted them to its levels and r²SCAN's", "program": "The DFT code and BoltzTraP2 26.3.1", "known_error": "In our only tests with gaps over 1 eV in r²SCAN, on three oxides and TiCoSb, whose gaps reach 2.2 eV, it fell short of all 14 measured coefficients, typically by a third. Our checks add no k-points between the lines that a note describes, so a value can occasionally be off by several times what they show, above all where many bands cross near an edge, as in a supercell."}, "notes": ["Each mass is that of one parabolic band with as many electrons and the same conductivity or Seebeck coefficient.", "The values without an axis are for grains of all orientations side by side. In so low a symmetry the axes are the conductivity's principal ones, which are found anew at each doping and temperature.", "While one sign of carrier conducts, the coefficient depends on how the relaxation time changes with energy, and not on its length. The second set of values has scattering in proportion to the density of states, which in doped crystals missed measurements by more, nearly always falling short, and sometimes had the wrong sign.", "The highest power factor is sought among the dopings of 10¹⁷ to 10²¹ per cm³ that give the coefficient the carriers' own sign, and leave the Fermi level within 0.5 eV of the gap.", "Doping only moves the Fermi level in the static crystal's bands, which is crude at 10²¹ per cm³. Phonon drag and polarons are left out, and whether the crystal can be so doped or so heated isn't calculated.", "The remaining notes are on the crystal's structure and ground state.", "The gap in r²SCAN+rVV10 is typically 20 to 30% too narrow, by our tests.", "With spin–orbit coupling a gap in r²SCAN+rVV10 is usually too narrow, so it needn't be nearer the real one than the gap without."], "structure": {"cell": {"a": 20.774, "b": 4.76, "c": 9.539, "beta": 103.43}, "sites": [["Ba", "2a", 0, 0, 0], ["Ba", "4i", 0.3341, 0, 0.6678], ["Sr", "2c", 0, 0, 0.5], ["Ca", "4i", 0.3321, 0, 0.165], ["Te", "4i", 0.1645, 0, 0.5994], ["Te", "4i", 0.1722, 0, 0.0693], ["Te", "4i", 0.4934, 0, 0.2552]], "relaxed_in": "r²SCAN+rVV10", "starting_structure": "a calculated one from the Alexandria database"}, "values": {"net_doping_per_cm3": [1e+18, 1e+19, 1e+20, 1e+21], "seebeck_coefficient_microvolt_per_K": {"300 K": [-481, -286, -115, -27], "600 K": [-572, -374, -187, -55], "900 K": [-624, -426, -234, -81]}, "seebeck_coefficient_with_scattering_by_density_of_states_microvolt_per_K": {"300 K": [-436, -242, -82, -14], "600 K": [-524, -328, -145, -30], "900 K": [-576, -378, -188, -48]}, "seebeck_coefficient_by_axis_microvolt_per_K": {"best conducting": {"300 K": [-479, -284, -115, -28], "600 K": [-570, -373, -187, -55], "900 K": [-626, -428, -236, -84]}, "second": {"300 K": [-482, -286, -116, -28], "600 K": [-572, -375, -186, -58], "900 K": [-626, -429, -236, -80]}, "third": {"300 K": [-482, -287, -115, -25], "600 K": [-573, -376, -188, -53], "900 K": [-620, -422, -229, -80]}}, "conductivity_over_relaxation_time_1e18_per_ohm_m_s": {"300 K": [0.078, 0.78, 7.5, 63], "600 K": [0.075, 0.75, 7.4, 63], "900 K": [0.072, 0.72, 7.1, 63]}, "conductivity_over_relaxation_time_by_axis_1e18_per_ohm_m_s": {"best conducting": {"300 K": [0.079, 0.79, 7.6, 67], "600 K": [0.075, 0.75, 7.4, 67], "900 K": [0.073, 0.73, 7.2, 66]}, "second": {"300 K": [0.077, 0.77, 7.5, 66], "600 K": [0.075, 0.75, 7.3, 66], "900 K": [0.072, 0.72, 7.1, 65]}, "third": {"300 K": [0.077, 0.77, 7.5, 55], "600 K": [0.074, 0.74, 7.3, 57], "900 K": [0.072, 0.71, 7.0, 58]}}, "undoped_seebeck_coefficient_microvolt_per_K": {"900 K": -309}, "undoped_seebeck_coefficient_with_scattering_by_density_of_states_microvolt_per_K": {"900 K": -166}, "undoped_seebeck_coefficient_by_axis_microvolt_per_K": {"best conducting": {"900 K": -308}, "second": {"900 K": -312}, "third": {"900 K": -307}}, "undoped_conductivity_over_relaxation_time_1e18_per_ohm_m_s": {"900 K": 4.5e-05}, "undoped_conductivity_over_relaxation_time_by_axis_1e18_per_ohm_m_s": {"best conducting": {"900 K": 4.6e-05}, "second": {"900 K": 4.5e-05}, "third": {"900 K": 4.5e-05}}, "undoped_carriers_of_each_sign_per_cm3": {"900 K": 390000000000000.0}, "fermi_level_above_the_conduction_band_bottom_eV": {"300 K": [-0.08, -0.02, 0.08, 0.37], "600 K": [-0.21, -0.09, 0.05, 0.36], "900 K": [-0.37, -0.19, 0.01, 0.35]}, "conductivity_mass_in_electron_masses": {"300 K": [0.36, 0.36, 0.37, 0.45], "600 K": [0.38, 0.38, 0.38, 0.45], "900 K": [0.39, 0.39, 0.4, 0.45]}, "seebeck_mass_in_electron_masses": {"300 K": [0.91, 0.91, 0.92, 0.91], "600 K": [0.92, 0.92, 0.92, 0.94], "900 K": [0.92, 0.92, 0.92, 0.94]}, "highest_power_factor_over_relaxation_time_1e10_W_per_m_K2_s": {"300 K": 10, "600 K": 27, "900 K": 47}, "doping_at_that_power_factor_per_cm3": {"300 K": 8e+19, "600 K": 2e+20, "900 K": 3e+20}, "seebeck_coefficient_at_that_power_factor_microvolt_per_K": {"300 K": -129, "600 K": -140, "900 K": -144}, "gap_of_these_bands_eV": 1.93}, "ground_state": {"method": "r²SCAN+rVV10", "program": "dft", "energy_above_hull_meV_per_atom": 23, "magnetic_order": "none"}, "notes_on_the_results": {"notes": ["The bands are r²SCAN's, corrected by a fit to HSE06's own levels at 36 k-points. Near the edges the fit misses a point that is left out of it by about 2 meV, on average.", "The bands have a gap of 1.93 eV, against a gap of 1.62 eV in r²SCAN with spin–orbit coupling.", "Within 0.3 eV of their bottom, the conduction bands have minima at the zone-boundary point k = (0.5, 0.5, 0) (2 valleys) and at the zone-boundary point k = (1, 0, 0) (one valley). Here k is in the reciprocal axes of the conventional cell. Valleys with a barrier of under 15 meV between them count as one. Where two bands cross, the interpolation can make the crossing look like a valley.", "The sums count the calculated bands' states within 1.2 eV of the band edges, with BoltzTraP2's limit on the Fermi function's argument (fd._FD_XMAX) set to 60. For the second set, our script finds the mean squared velocity at each energy in bins of 0.005 meV, on up to eight randomly shifted k-meshes.", "BoltzTraP2 interpolated the bands from 1,464 k-points that symmetry leaves distinct, and misses further points near the edges by about 1 meV. The crystal's lattice planes lie up to 10.1 Å apart, so each k-point near a band edge was put on a line of 16 across the zone, at right angles to those planes. As a check, the sums were repeated with lines of half as many, and with a Fourier series that is smoother from one line to the next, each time with other random shifts. That changes the given tables of Seebeck coefficients and conductivities by 5% or less, with a coefficient's size taken as at least 86 μV/K and at most 500.", "The undoped values hang on the gap, and the coefficient above all on the assumption that electrons and holes have the same relaxation time. At 900 K they hold only for a perfect crystal, since a real one's defects can outnumber so few carriers. At 300 and 600 K so few carriers cross the gap that they aren't given."]}, "run_times": {"this_property": ["r²SCAN single point, 2 runs (12 atoms): 13 s (24 k-points) and 35 s (96 k-points) on 4 vCPUs (AMD EPYC).", "r²SCAN single point with band energies, 2 runs (12 atoms, 24 k-points): 13 s (bands at 74 k-points) and 13 s (bands at 44 k-points) on 16 vCPUs (AMD EPYC).", "r²SCAN single point with band energies (12 atoms, 24 k-points, bands at 11 k-points): 13 s on 4 vCPUs (AMD EPYC).", "r²SCAN+SOC single point with band energies, 8 runs (12 atoms, 24 k-points): from 10 s (bands at 5 k-points) to 1.8 min (bands at 84 k-points) on 16 vCPUs (Intel Xeon), summing to 8.1 min.", "Gaussian-process model of a hybrid's correction to the bands, 3 runs: 2 s each on 4 vCPUs (AMD EPYC), summing to 6 s.", "HSE06+SOC single point with band energies, 3 runs (12 atoms, 10 k-points, light settings): from 1.8 min (bands at 9 k-points) to 3.3 min (bands at 12 k-points) on 32 vCPUs (Intel Xeon), summing to 8.0 min.", "r²SCAN+SOC single point with band energies, 11 runs (12 atoms, 24 k-points): from 71 s to 5.7 min (both of those: bands at 97 k-points) on 16 vCPUs (Intel Xeon), summing to 25 min.", "BoltzTraP2, band interpolation and Boltzmann transport, 3 runs (12 atoms, 11 bands): from 12 s (740 irreducible k-points) to 18 s (1,464 irreducible k-points) on 4 vCPUs (AMD EPYC), summing to 47 s.", "BoltzTraP2, band interpolation and search for valleys (12 atoms, 11 bands, 407 irreducible k-points): 3 s on 4 vCPUs (AMD EPYC).", "Together these used 13 vCPU-hours."]}}